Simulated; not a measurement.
{"material": "amorphous SiO₂/largely crystalline HfO₂ with an oxide layer of 50% La and 50% Na", "family": "dipole layers between amorphous silica and largely crystalline hafnia", "design": {"dopant": "Na", "codopant": "La", "share": 50}, "added_cations_1e14_per_cm2": {"La": 3.63, "Na": 3.63}, "method": "Learned potentials made this structure. NEP89 quenched the two films, and PET-MAD relaxed them, and then, with every mass set to 25 u, melted the middle of the stack at 5000 K, held it at 3200 K for 4.5 ps, cooled it to 1400 K in 9 ps and then to 100 K, and relaxed it. r²SCAN at 500 eV (PAW, Γ point, dipole correction) then relaxed it for up to 12 steps, towards 0.12 eV/Å. Atoms tagged 0 stayed where the potentials put them, and those tagged 2 moved as one body. The undoped stacks' and crystalline oxides' values were calculated beforehand in the DFT code, with the same PAW files. A threshold shift is the vacuum step of a blank, which is the same stack with a layer of HfO₂, less this stack's.", "check_against_measurements": "This method missed its check: for six elements, differences between mean shifts were 0.32 V off, where 0.25 was allowed and predicting no change gives 0.44. That supports a large change's direction, and not its size. The other quantities are unchecked. No measured shift was compared for Na.", "limits": "There is no silicon channel, gate metal or fixed charge, and the layer was put at the interface by hand. The potentials have no explicit long-range electrostatics. PET-MAD's energies favour large dipoles more than r²SCAN's do, so it probably exaggerates differences between layers. The slab's free faces can set its gap. The melt's height is fixed by an assumed volume for each oxide, which the added thickness mostly repeats.", "note": "This is one small glass. Its step scatters from glass to glass by 0.6 to 1.2 V, depending on the layer, so only the mean of many is a prediction. A state's shares are as the DFT code divides it among the atoms, and another division would give other shares.", "zero_of_the_shifts": "The blank only adds HfO₂ to HfO₂, which should shift nothing, yet its vacuum step lies 0.26 ± 0.05 V from that of the stack with no layer, for an unknown cause. So the zero of these shifts is unsure by about that much, and those from the blank were mostly more negative than the measured ones.", "threshold_shift_of_all_cells_V": {"mean": -1.167, "standard_error": 0.083, "cells": 125, "mean_from_the_stack_with_no_layer": -0.897}, "r2SCAN": {"vacuum_step_hafnia_less_silica_eV": -0.31, "slab_gap_eV": 3.806, "highest_filled_state_shares": {"Si": 0.01, "O": 0.94, "Hf": 0.02, "Na": 0.0, "La": 0.04}, "lowest_empty_state_shares": {"Si": 0.01, "O": 0.44, "Hf": 0.37, "Na": 0.01, "La": 0.17}, "threshold_shift_V": -2.092, "largest_force_left_eV_per_angstrom": 0.116, "dopants": {"La": {"effective_coordination_number": 5.02, "oxygen_bond_angstrom": 2.39, "share_of_its_oxygens_on_Si": 0.28, "share_of_its_oxygens_on_Hf": 0.78}, "Na": {"effective_coordination_number": 4.46, "oxygen_bond_angstrom": 2.426, "share_of_its_oxygens_on_Si": 0.88, "share_of_its_oxygens_on_Hf": 0.12}}, "Si_O_Si_bridges": 43, "oxygens_on_one_Si": 10, "O_O_bonds": 0}, "structure_from_the_learned_potentials": {"cell_angstrom": [10.5, 10.5, 29.0], "elements": "Si O O O O O Si Si Si O O Si O O O O Si O Si O O Si Si O O O Si O O Si O O Si Si O Si O Si O O Si Si Si O O O O O Si O O O O O O O O O Si O O O Si O Si O Si O O O Si O Hf Hf Hf O O O O O O O O O O O O Hf Hf Hf O O Hf Hf Hf O Hf Hf O Hf Hf O O O O O Hf O O O Hf Hf O Hf O O O Hf O Hf O O O O O O O O Hf O O O O O O Hf Hf Hf O Hf O O O O Na O La O O O Na O La O La O O Na La Na", "tags": "1110001011101001010110000001010001111000110010010101001010110110100101012222112221122111111211222121212111221111211122122111122222122121222111221111111111111111", "positions_angstrom": [[8.629, 4.031, 10.957], [9.163, 5.208, 9.97], [4.42, 10.026, 10.182], [1.648, 9.165, 5.791], [3.771, 7.743, 5.413], [7.476, 1.032, 6.054], [0.26, 2.649, 12.299], [8.667, 5.42, 8.467], [4.523, 8.38, 16.216], [9.95, 2.805, 13.719], [7.24, 3.633, 10.264], [5.131, 8.196, 6.2], [7.396, 3.365, 14.094], [7.151, 5.95, 8.347], [3.136, 3.356, 7.356], [4.321, 8.51, 12.444], [9.757, 3.975, 6.444], [8.672, 4.792, 12.376], [4.71, 3.02, 7.328], [5.114, 3.559, 11.628], [1.936, 4.375, 9.505], [0.182, 9.459, 6.407], [2.316, 7.725, 6.109], [6.136, 0.165, 8.076], [9.752, 8.157, 6.069], [8.655, 4.036, 7.633], [6.038, 0.501, 6.516], [2.071, 9.468, 11.392], [9.465, 2.635, 5.639], [1.806, 5.07, 11.027], [4.958, 1.707, 6.39], [1.26, 6.576, 5.69], [10.224, 6.617, 6.254], [3.6, 8.951, 11.074], [4.316, 4.464, 14.148], [5.83, 2.826, 10.351], [8.159, 9.791, 17.592], [5.891, 5.716, 7.358], [1.317, 1.88, 8.658], [0.708, 3.971, 7.162], [5.981, 10.344, 9.701], [4.554, 4.833, 12.567], [0.189, 0.71, 8.816], [9.818, 6.382, 7.826], [1.088, 1.274, 12.314], [0.458, 9.828, 7.983], [9.933, 0.17, 5.691], [6.24, 1.272, 10.569], [9.016, 1.282, 6.407], [0.959, 6.387, 11.12], [6.062, 6.858, 6.184], [10.481, 0.136, 10.292], [9.345, 1.273, 8.028], [4.539, 5.926, 8.25], [3.465, 7.656, 10.055], [2.402, 7.455, 7.719], [10.053, 9.603, 12.641], [9.585, 5.311, 5.516], [8.789, 4.045, 13.852], [3.262, 5.289, 11.723], [4.741, 8.423, 7.771], [2.388, 1.397, 16.075], [0.69, 10.278, 11.776], [5.104, 2.772, 8.872], [5.391, 7.664, 13.389], [5.697, 9.625, 5.693], [1.774, 3.389, 8.227], [4.691, 7.455, 14.875], [5.662, 4.224, 6.758], [5.539, 6.177, 12.639], [3.788, 7.325, 8.526], [7.062, 9.323, 10.205], [4.38, 4.415, 23.147], [7.88, 9.668, 23.166], [6.13, 1.751, 22.051], [7.88, 0.636, 21.773], [2.609, 7.262, 19.967], [6.736, 1.049, 15.723], [6.132, 8.373, 23.535], [4.381, 3.162, 21.563], [7.884, 8.417, 21.58], [4.528, 7.381, 17.581], [1.845, 3.639, 14.619], [6.128, 5.562, 23.58], [6.127, 0.316, 23.587], [4.224, 4.414, 17.472], [6.131, 1.909, 19.942], [4.33, 8.388, 19.515], [2.522, 0.803, 17.977], [2.724, 4.906, 15.726], [1.182, 4.281, 16.963], [4.38, 0.635, 21.765], [9.627, 0.7, 18.153], [7.89, 3.183, 19.477], [4.38, 9.669, 23.162], [0.88, 0.636, 21.766], [0.88, 4.416, 23.153], [5.962, 5.886, 18.052], [4.383, 8.415, 21.579], [6.362, 0.4, 17.595], [7.879, 4.415, 23.151], [9.826, 1.002, 16.046], [2.63, 0.319, 23.583], [9.193, 4.497, 18.77], [6.025, 7.115, 19.93], [6.152, 4.404, 19.393], [2.632, 7.005, 22.06], [9.627, 3.123, 23.526], [2.768, 2.222, 19.667], [7.851, 1.866, 17.979], [4.607, 3.007, 19.265], [0.8, 8.458, 19.463], [9.633, 8.375, 23.536], [7.897, 8.512, 19.371], [9.568, 2.027, 19.925], [9.529, 2.666, 11.15], [7.881, 5.89, 21.767], [9.63, 1.754, 22.055], [6.041, 9.584, 19.209], [9.632, 7.006, 22.061], [2.632, 5.564, 23.58], [9.623, 9.744, 19.627], [9.918, 8.218, 15.52], [9.644, 7.262, 19.938], [2.945, 9.797, 19.289], [2.632, 3.124, 23.518], [0.876, 3.163, 21.569], [9.631, 0.318, 23.587], [2.63, 1.752, 22.049], [7.88, 3.163, 21.566], [0.888, 9.853, 17.78], [9.63, 5.564, 23.581], [0.882, 5.888, 21.767], [0.792, 1.965, 17.99], [0.881, 8.414, 21.579], [1.225, 8.3, 16.275], [0.88, 9.67, 23.162], [6.131, 7.006, 22.059], [6.129, 3.121, 23.52], [0.789, 2.459, 15.864], [0.809, 7.216, 17.846], [5.78, 9.337, 16.381], [4.382, 5.888, 21.762], [2.63, 8.376, 23.533], [0.308, 6.629, 13.361], [1.154, 3.894, 11.946], [8.265, 9.823, 15.017], [4.585, 1.54, 17.812], [9.448, 5.104, 14.826], [3.115, 9.172, 16.299], [0.748, 7.818, 9.516], [6.812, 8.389, 13.515], [9.28, 5.983, 16.893], [6.972, 4.912, 16.693], [5.831, 3.149, 15.609], [7.575, 7.168, 17.915], [1.914, 6.646, 15.324], [7.62, 7.613, 11.481], [0.842, 3.934, 19.311], [8.334, 0.382, 11.234]]}, "structure_after_r2SCAN": {"cell_angstrom": [10.5, 10.5, 29.0], "elements": "Si O O O O O Si Si Si O O Si O O O O Si O Si O O Si Si O O O Si O O Si O O Si Si O Si O Si O O Si Si Si O O O O O Si O O O O O O O O O Si O O O Si O Si O Si O O O Si O Hf Hf Hf O O O O O O O O O O O O Hf Hf Hf O O Hf Hf Hf O Hf Hf O Hf Hf O O O O O Hf O O O Hf Hf O Hf O O O Hf O Hf O O O O O O O O Hf O O O O O O Hf Hf Hf O Hf O O O O Na O La O O O Na O La O La O O Na La Na", "tags": "1110001011101001010110000001010001111000110010010101001010110110100101012222112221122111111211222121212111221111211122122111122222122121222111221111111111111111", "positions_angstrom": [[8.681, 3.911, 10.847], [9.108, 5.232, 9.99], [4.393, 10.002, 10.135], [1.648, 9.165, 5.791], [3.771, 7.743, 5.413], [7.476, 1.032, 6.054], [0.376, 2.594, 12.108], [8.667, 5.42, 8.467], [4.435, 7.904, 15.979], [9.964, 2.417, 13.453], [7.309, 3.49, 10.144], [5.131, 8.196, 6.2], [7.364, 2.725, 13.738], [7.151, 5.95, 8.347], [3.136, 3.356, 7.356], [4.371, 8.432, 12.357], [9.757, 3.975, 6.444], [8.633, 4.5, 12.339], [4.71, 3.02, 7.328], [5.156, 3.418, 11.545], [1.897, 4.356, 9.501], [0.182, 9.459, 6.407], [2.316, 7.725, 6.109], [6.136, 0.165, 8.076], [9.752, 8.157, 6.069], [8.655, 4.036, 7.633], [6.038, 0.501, 6.516], [2.076, 9.397, 11.362], [9.465, 2.635, 5.639], [1.796, 5.086, 10.995], [4.958, 1.707, 6.39], [1.26, 6.576, 5.69], [10.224, 6.617, 6.254], [3.603, 8.914, 11.042], [4.35, 4.26, 13.987], [5.894, 2.714, 10.295], [8.084, 9.281, 17.314], [5.891, 5.716, 7.358], [1.317, 1.88, 8.658], [0.708, 3.971, 7.162], [5.965, 10.262, 9.67], [4.574, 4.681, 12.438], [0.189, 0.71, 8.816], [9.818, 6.382, 7.826], [1.329, 1.311, 12.001], [0.458, 9.828, 7.983], [9.933, 0.17, 5.691], [6.285, 1.162, 10.53], [9.016, 1.282, 6.407], [0.98, 6.415, 11.072], [6.062, 6.858, 6.184], [10.471, 0.051, 10.258], [9.345, 1.273, 8.028], [4.539, 5.926, 8.25], [3.468, 7.614, 10.048], [2.402, 7.455, 7.719], [10.115, 9.783, 12.682], [9.585, 5.311, 5.516], [8.708, 3.532, 13.692], [3.282, 5.168, 11.618], [4.741, 8.423, 7.771], [2.218, 0.751, 15.642], [0.758, 10.3, 11.723], [5.104, 2.772, 8.872], [5.42, 7.458, 13.179], [5.697, 9.625, 5.693], [1.774, 3.389, 8.227], [4.681, 7.112, 14.587], [5.662, 4.224, 6.758], [5.572, 6.006, 12.377], [3.788, 7.325, 8.526], [6.996, 9.17, 10.13], [4.285, 3.767, 22.755], [7.785, 9.02, 22.774], [6.034, 1.103, 21.659], [7.785, -0.012, 21.381], [2.531, 6.621, 19.589], [6.617, 0.51, 15.471], [6.036, 7.725, 23.143], [4.286, 2.514, 21.171], [7.788, 7.769, 21.188], [4.391, 6.782, 17.223], [1.951, 3.104, 14.357], [6.032, 4.915, 23.188], [6.031, -0.331, 23.195], [4.127, 3.867, 17.191], [6.042, 1.252, 19.502], [4.224, 7.795, 19.154], [2.452, 0.167, 17.529], [2.695, 4.444, 15.486], [1.138, 3.782, 16.658], [4.285, -0.013, 21.373], [9.576, 0.173, 17.841], [7.808, 2.645, 19.105], [4.284, 9.022, 22.77], [0.784, -0.012, 21.374], [0.784, 3.769, 22.761], [5.83, 5.277, 17.75], [4.287, 7.767, 21.187], [6.292, -0.105, 17.403], [7.783, 3.767, 22.759], [9.725, 0.586, 15.74], [2.535, -0.329, 23.191], [9.164, 3.939, 18.522], [5.87, 6.467, 19.56], [6.046, 3.791, 19.1], [2.536, 6.357, 21.668], [9.531, 2.475, 23.134], [2.691, 1.577, 19.324], [7.805, 1.36, 17.61], [4.503, 2.396, 18.917], [0.742, 7.903, 19.082], [9.538, 7.728, 23.144], [7.829, 7.961, 19.018], [9.483, 1.435, 19.552], [9.716, 2.639, 10.877], [7.785, 5.243, 21.375], [9.534, 1.106, 21.663], [5.959, 8.99, 18.955], [9.536, 6.358, 21.669], [2.536, 4.916, 23.188], [9.581, 9.175, 19.299], [9.864, 7.679, 15.133], [9.547, 6.668, 19.507], [2.775, 9.16, 18.927], [2.536, 2.476, 23.126], [0.78, 2.515, 21.177], [9.536, -0.329, 23.195], [2.535, 1.104, 21.657], [7.784, 2.516, 21.174], [0.761, 9.307, 17.382], [9.534, 4.916, 23.189], [0.786, 5.24, 21.375], [0.777, 1.409, 17.628], [0.785, 7.766, 21.187], [1.155, 7.782, 15.889], [0.785, 9.022, 22.77], [6.035, 6.358, 21.667], [6.034, 2.473, 23.128], [0.735, 1.978, 15.545], [0.774, 6.688, 17.457], [5.645, 8.864, 16.256], [4.286, 5.24, 21.37], [2.535, 7.728, 23.141], [0.084, 6.082, 13.274], [1.064, 4.007, 11.984], [8.302, 9.459, 14.712], [4.466, 0.984, 17.412], [9.347, 4.466, 14.786], [3.03, 8.709, 16.08], [0.771, 7.902, 9.545], [6.868, 8.117, 13.253], [9.209, 5.499, 16.76], [6.896, 4.246, 16.48], [5.762, 2.566, 15.295], [7.406, 6.634, 17.565], [1.898, 6.162, 14.961], [7.409, 7.234, 11.139], [0.823, 3.355, 18.984], [8.319, 0.155, 11.272]]}, "run_times": ["melt and quench of 2 cells with the learned potential PET-MAD, 64 runs (160 atoms): 2,275 to 6,032 s each on 4 vCPUs (AMD EPYC, Intel Xeon).", "r²SCAN relaxation, 125 runs (160 atoms): 146 to 963 s each on 16 vCPUs (AMD EPYC, Intel Xeon).", "HSE06 single point, 4 runs (160 atoms): 442 to 851 s each on 16 vCPUs (AMD EPYC, Intel Xeon)."]}